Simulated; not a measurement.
{"formula": "LaCrTiO6", "space_group": "P-31c", "property": "magnetic ordering temperature, exchange couplings and magnons", "method": {"name": "r²SCAN+U (U = 1 eV on Cr and 1.4 eV on Ti) fit to collinear orders' energies, with a classical Monte Carlo", "program": "The DFT code and UppASD 6.0.2", "known_error": "On oxides and fluorides with a U it was mostly too low, and came within a quarter of the measured ordering temperature for 7 of 9 in our first test but only 1 of 11 in a second, where it gave 0.1 to 2 times the measured one, and it was far too high for a ferromagnetic iodide."}, "notes": ["The couplings are from the energies of collinear orders, with the relaxed crystal held. 10 runs were made, in cells of up to 36 atoms. The k-meshes have 48 to 108 points.", "The magnons are from linear spin-wave theory without anisotropy.", "The Curie–Weiss temperature is much rougher than an ordering temperature, and can have the wrong sign where couplings compete.", "A coupling's neighbours are the number of such pairs that an atom of its first site has, on average.", "With the same couplings, quantum spins S would have mean-field and Curie–Weiss temperatures (S + 1)/S times as large as these classical ones.", "With a U the couplings and magnons may still be too strong. Classical spins order too low, which can hide that in the temperature.", "The remaining notes are on the crystal's structure and ground state.", "r²SCAN+U can choose the wrong magnetic order, or give one to a crystal that really has none."], "structure": {"cell": {"a": 5.046, "c": 10.311}, "sites": [["La", "2b", 0, 0, 0], ["Cr", "2c", "1/3", "2/3", 0.25], ["Ti", "2d", "2/3", "1/3", 0.25], ["O", "12i", 0.0126, 0.3864, 0.1468]], "relaxed_in": "r²SCAN+U (U = 1 eV on Cr and 1.4 eV on Ti)", "starting_structure": "a calculated one from the Open Quantum Materials Database"}, "values": {"curie_temperature_K": 36, "mean_field_temperature_K": 45, "curie_weiss_temperature_K": 45, "model_keeps_the_order": true, "magnon_bandwidth_meV": 31, "spin_wave_stiffness_meV_Å2": 117, "exchange_stiffness_pJ_per_m": 0.41, "mean_spins_with_what_they_induce_μB": {"Cr": 1.0}, "chief_couplings": [{"pair": "Cr–Cr", "distance_Å": 5.05, "neighbours": 6, "J_meV": 1.14}, {"pair": "Cr–Cr", "distance_Å": 5.92, "neighbours": 6, "J_meV": 0.72}, {"pair": "Cr–Cr", "distance_Å": 7.78, "neighbours": 6, "J_meV": 0.07}]}, "ground_state": {"method": "r²SCAN+U", "program": "dft", "energy_above_hull_meV_per_atom": 115, "magnetic_order": "ferromagnetic"}, "notes_on_the_results": {"notes": ["They are fitted to E = −Σ J e·e over pairs of unit vectors, so a positive J favours parallel spins. There are 3 couplings, out to 7.8 Å, which take in those of longer bonds. The fit misses the energies by 0.01 meV per spin, where those energies span 7.5 meV per spin.", "All of one atom's couplings add up to: Cr +11.6 meV.", "In the model this order is stable against every small turn, so no spiral, canting or other order lies lower.", "The remaining notes are on the crystal's structure and ground state.", "In our tests on oxides of tetravalent or pentavalent Cr, so narrow a gap in r²SCAN with a U was typically a quarter of HSE06's. So it may be several times too narrow, though the only one that we could set against measurement was too wide."]}, "run_times": {"this_property": ["r²SCAN+U single point, 2 runs (18 atoms, 108 k-points, spin-polarised): 26 to 39 s each on 4 vCPUs (AMD EPYC).", "r²SCAN+U single point, 8 runs (36 atoms, spin-polarised): from 14 s (48 k-points) to 60 s (54 k-points) on 16 vCPUs (AMD EPYC), summing to 4.2 min.", "UppASD, classical Heisenberg Monte Carlo temperature scan with the model's ground state and spin waves (2 spins and 18 couplings per cell, supercells of some thousands of spins): 23 s on 16 vCPUs (AMD EPYC).", "Together these used 78 vCPU-minutes."]}}